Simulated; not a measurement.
{"formula": "Cs2U2O7", "space_group": "C2/m", "property": "phonon spectrum", "method": {"name": "harmonic phonons by finite displacements in r²SCAN", "program": "The DFT code for the forces and phonopy 4.13 for the interpolation, with our own scripts for the force constants and sums", "known_error": "In our tests of r²SCAN on insulators without moments, the highest optical frequency at Γ, without any longitudinal shift, was typically 1.3% from the measured one (91 crystals) and the entropy at 298 K 1.2% (62), with nine in ten within about 6 and 4%, but one soft polar mode was 30% too low."}, "notes": ["The force constants are from frozen waves at 6 distinct wavevectors, on a superlattice that is at least 8 Å across.", "The LO–TO splitting is from Born charges and ε∞ found by perturbation theory with r²SCAN.", "The optical frequencies at Γ are without the shift of the longitudinal modes.", "The sums over the modes are given whether or not the crystal survives to each temperature, and leave out anharmonicity and thermal expansion.", "On a superlattice under 10 Å across the displacements at 0 K may be off by 5% or more.", "An instability between the calculated wavevectors could be missed, as could a weak one to a uniform strain.", "The Debye temperature is that of a Debye spectrum with the same mean frequency, and can lie far from the usual one, which rests on the sound waves.", "The dispersion's lines are in the reciprocal axes of the conventional cell, and run from Γ up to the wave that doubles the primitive cell. A point with * is interpolated, which is least sure for the lowest branches, and can make a real mode imaginary. At ζ = 0 the longitudinal modes have their shift for that direction. On a superlattice under 10 Å across, a low mode with * can be off by half or more, as one was in our test of HfVGe. Here the interpolation may well make the lowest modes too soft.", "Wavevectors q are in the reciprocal axes of the conventional cell.", "The vibrations are calculated without spin–orbit coupling, which can shift them with such heavy atoms.", "The remaining notes are on the crystal's structure and ground state.", "Where empty 5f levels set the gap, that in r²SCAN can be far narrower than a hybrid functional's, and we haven't tested it against measurement.", "With spin–orbit coupling a gap in r²SCAN is usually too narrow, so it needn't be nearer the real one than the gap without."], "caution": "Some of these results are doubtful; see the notes after them.", "values": {"has_imaginary_modes": false, "highest_frequency_cm-1": 874, "optical_frequencies_at_gamma_cm-1": [43, 50, 56, 58, 72, 77, 105, 108, 110, 121, 171, 201, 204, 219, 245, 247, 248, 257, 287, 290, 294, 344, 358, 393, 441, 505, 744, 767, 768, 772], "highest_longitudinal_frequency_at_gamma_cm-1": 874, "frequencies_at_zone_boundary_cm-1": {"q = (0, 0, 1/2)": [23, 31, 45, 46, 46, 48, 55, 78, 93, 93, 108, 110, 116, 172, 200, 203, 217, 247, 248, 249, 257, 289, 294, 294, 337, 364, 393, 441, 514, 748, 758, 773, 871], "q = (1, 0, 0)": [25, 40, 43, 44, 50, 53, 61, 78, 85, 86, 123, 125, 131, 152, 200, 201, 206, 244, 250, 252, 275, 281, 319, 325, 354, 393, 430, 441, 560, 729, 776, 792, 795], "q = (1/2, 1/2, 0)": [31, 43, 56, 58, 62, 69, 72, 85, 86, 100, 120, 128, 140, 159, 168, 171, 222, 247, 250, 269, 294, 300, 303, 320, 322, 327, 393, 537, 551, 753, 762, 772, 776], "q = (1, 0, 1/2)": [34, 36, 38, 40, 51, 53, 71, 76, 82, 86, 123, 123, 131, 152, 197, 202, 205, 247, 251, 252, 273, 282, 314, 329, 358, 393, 409, 441, 544, 724, 789, 798, 803], "q = (1/2, 1/2, 1/2)": [39, 44, 52, 57, 60, 71, 78, 80, 85, 101, 125, 135, 139, 162, 167, 172, 220, 246, 249, 267, 292, 298, 303, 312, 328, 329, 393, 526, 560, 749, 766, 772, 777]}, "dispersion_cm-1": {"(ζ, 0, 0)": {"ζ = 0": [0, 0, 0, 43, 50, 56, 60, 74, 77, 105, 108, 110, 121, 171, 201, 204, 219, 247, 248, 257, 272, 287, 294, 343, 358, 393, 428, 441, 571, 751, 768, 772, 795], "ζ = 1/2*": [18, 22, 43, 45, 51, 57, 65, 71, 81, 93, 97, 121, 136, 160, 201, 205, 211, 245, 249, 254, 273, 284, 304, 337, 356, 393, 429, 441, 566, 738, 773, 782, 795], "ζ = 1": [25, 40, 43, 44, 50, 53, 61, 78, 85, 86, 123, 125, 131, 152, 200, 201, 206, 244, 250, 252, 275, 281, 319, 325, 354, 393, 430, 441, 560, 729, 776, 792, 795]}, "(0, ζ, 0)": {"ζ = 0": [0, 0, 0, 43, 56, 57, 58, 72, 77, 105, 108, 111, 121, 171, 201, 205, 219, 245, 248, 257, 267, 287, 290, 294, 344, 358, 441, 505, 576, 744, 767, 768, 772], "ζ = 1/2*": [35, 43, 46, 60, 67, 68, 76, 80, 93, 100, 111, 123, 153, 157, 164, 174, 221, 246, 255, 265, 294, 296, 308, 319, 322, 327, 394, 536, 551, 752, 762, 773, 776], "ζ = 1": [25, 40, 43, 44, 50, 53, 61, 78, 85, 86, 123, 125, 131, 152, 200, 201, 206, 244, 250, 252, 275, 281, 319, 325, 354, 393, 430, 441, 560, 729, 776, 792, 795]}, "(0, 0, ζ)": {"ζ = 0": [0, 0, 0, 43, 50, 56, 58, 77, 96, 105, 108, 110, 122, 171, 201, 204, 219, 245, 247, 248, 257, 287, 290, 295, 345, 358, 393, 441, 505, 745, 768, 772, 874], "ζ = 1/4*": [15, 20, 32, 43, 48, 54, 55, 78, 93, 101, 107, 110, 119, 172, 201, 204, 218, 246, 248, 248, 257, 288, 291, 295, 341, 361, 393, 441, 509, 746, 764, 771, 872], "ζ = 1/2": [23, 31, 45, 46, 46, 48, 55, 78, 93, 93, 108, 110, 116, 172, 200, 203, 217, 247, 248, 249, 257, 289, 294, 294, 337, 364, 393, 441, 514, 748, 758, 773, 871]}}, "density_of_states": {"bin_width_cm-1": 50, "percent_of_modes": [10, 19, 11, 9, 7, 13, 10, 2, 3, 1, 3, 2, 0, 0, 2, 9, 1, 0]}, "mean_frequency_cm-1": 270, "mean_frequency_by_element_cm-1": {"Cs": 61, "U": 156, "O": 362}, "debye_temperature_of_the_mean_frequency_K": 518, "widest_gap_cm-1": 127, "branch_groups": [{"branches": 17, "range_cm-1": [0, 222], "kinetic_energy_percent": {"O": 36, "Cs": 35, "U": 29}}, {"branches": 12, "range_cm-1": [241, 597], "kinetic_energy_percent": {"O": 93}}, {"branches": 4, "range_cm-1": [724, 874], "kinetic_energy_percent": {"O": 93}}], "zero_point_energy_meV_per_atom": 50.2, "vibrational_free_energy_meV_per_atom": {"50 K": 49, "100 K": 45, "200 K": 27, "298 K": 0, "600 K": -122, "1000 K": -340}, "vibrational_entropy_J_per_K_mol_atoms": {"50 K": 5.0, "100 K": 11.8, "200 K": 22.5, "298 K": 30.3, "600 K": 46.0, "1000 K": 58.3}, "isochoric_heat_capacity_J_per_K_mol_atoms": {"50 K": 7.2, "100 K": 12.5, "200 K": 18.2, "298 K": 20.8, "600 K": 23.6, "1000 K": 24.4}, "isochoric_specific_heat_at_298_K_J_per_g_K": 0.268, "mean_on_site_force_constant_N_per_m": {"Cs": 35, "U": 681, "O": 170}, "rms_displacement_along_one_axis_at_298_K_Å": null, "rms_displacement_along_one_axis_at_0_K_Å": {"Cs": 0.049, "U": 0.029, "O": 0.068}, "rms_displacement_by_axis_at_298_K_Å": null}, "measured": ["Measured: heat capacity 231.2 J/(mol K) (298.15 K, from fitted heat capacity equation).", "Measured: heat capacity 231.2 J/(mol K), or 21.02 J/(K·mol of atoms) (298.15 K, from fitted heat capacity equation).", "Measured: standard entropy 327.75 J/(mol K) (298.15 K, adiabatic calorimetry)."], "structure": {"cell": {"a": 14.574, "b": 4.338, "c": 7.552, "beta": 113.6}, "sites": [["Cs", "4i", 0.3977, 0, 0.5846], ["U", "4i", 0.1473, 0, 0.9917], ["O", "2a", 0, 0, 0], ["O", "4i", 0.089, 0, 0.7241], ["O", "4i", 0.1997, 0, 0.2591], ["O", "4i", 0.3094, 0, 0.0044]], "relaxed_in": "r²SCAN", "starting_structure": "a calculated one from the Materials Project"}, "ground_state": {"method": "r²SCAN", "program": "dft", "energy_above_hull_meV_per_atom": 7, "magnetic_order": "none"}, "notes_on_the_results": {"notes": ["The zone's boundary is listed only where a wave doubles the cell. The softest mode there has 62% of its kinetic energy on U, 24% on Cs and 14% on O, and moves the atoms mostly along b. O moves furthest.", "In the interpolation, a few waves near zero frequency give 12% of the atoms' mass-weighted mean square displacement when warm. So the displacements at 298 K are unsettled and may be far off, and those at 0 K and the sums at 50 to 200 K are less sure than the rest.", "The remaining notes are on the crystal's structure and ground state.", "The crystal lies 7 meV per atom above another structure of this formula, one built by analogy with a form of Ba₂U₂O₇, in space group Imma."]}, "run_times": {"this_property": ["r²SCAN single point, 25 runs (11 atoms, 128 k-points): 40 to 98 s each on 4 vCPUs, summing to 34 min.", "r²SCAN single point, 72 runs (22 atoms, 64 k-points): 40 to 77 s each on 16 vCPUs (AMD EPYC), summing to 69 min.", "r²SCAN DFPT permittivity and Born charges with their ground state (11 atoms, 72 k-points, 288-point k-mesh for the field's response in a reduced basis, 480-point k-mesh for the sum of the electric susceptibility): 2.8 min on 16 vCPUs (AMD EPYC).", "phonopy, phonon spectrum and thermal properties from given force constants (11 atoms): 3 s on 4 vCPUs (AMD EPYC).", "phonopy, phonon density of states from given force constants (11 atoms): 2 s on 4 vCPUs (AMD EPYC).", "phonopy, phonon dispersion from given force constants (11 atoms): 1 s on 4 vCPUs (AMD EPYC).", "Together these used 21 vCPU-hours."]}}